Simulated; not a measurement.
{"formula": "Ra2NpAmO6", "space_group": "Fm-3m", "property": "effective masses", "method": {"name": "r²SCAN without spin–orbit coupling or phonons, as the bare bands' conductivity masses, averaged over each edge's carriers at 300 K", "program": "The DFT code and BoltzTraP2 26.3.1"}, "notes": ["The distance to the next band is the least at one k-point, among the states within 0.1 eV of the edge.", "The masses are averaged over magnetic domains.", "The moments are held in their order, which a real crystal may have lost at 300 K. Another order, even of nearly the same energy, can halve or double a heavy mass.", "In reality an actinide's 5f bands are much changed by spin–orbit coupling and by correlation, which are left out, so the figures for any edge that is made of them are only a rough guide.", "The remaining notes are on the crystal's structure and ground state.", "Nearly all the compounds of Am and Ra from which the hull is built are copies of like elements' compounds, so a missing competing phase is likelier than usual.", "A partly filled 5f shell has several states in r²SCAN, and a calculation can end in one that is up to 0.1 eV per atom above the lowest, with another gap and another ranking of the magnetic orders. In our tests against measurement, r²SCAN bound trivalent americium too weakly, by about 0.8 eV for each Am atom, and tetravalent by 0.4. So it can make americium divalent where it really isn't.", "The ground state's moments on neptunium and americium are the spins alone, without the orbital moments that spin–orbit coupling brings. The real moments on neptunium and americium, and their order, may be quite different, or they may vanish.", "With spin–orbit coupling a gap in r²SCAN is usually too narrow, so it needn't be nearer the real one than the gap without.", "r²SCAN can choose the wrong magnetic order, or give one to a crystal that really has none."], "caution": "Some of these results are doubtful; see the notes after them.", "structure": {"cell": {"a": 8.9}, "sites": [["Ra", "8c", 0.25, 0.25, 0.25], ["Np", "4a", 0, 0, 0], ["Am", "4b", 0.5, 0.5, 0.5], ["O", "24e", 0.241, 0, 0]], "relaxed_in": "r²SCAN", "starting_structure": "a guess, made by putting other elements into another crystal's structure, with its cell estimated from like compounds, by learned potentials and a fit to DFT's volumes"}, "values": {"electron_mass_mₑ": 7.4, "electron_density_of_states_mass_mₑ": 6.9, "effective_density_of_conduction_states_at_300_K_per_cm3": 4.6e+20, "distance_to_the_next_conduction_band_of_its_spin_eV": 0.08, "hole_mass_mₑ": 3.0, "hole_density_of_states_mass_mₑ": 4.1, "effective_density_of_valence_states_at_300_K_per_cm3": 2.1e+20, "distance_to_the_next_valence_band_of_its_spin_eV": 0.22}, "ground_state": {"method": "r²SCAN", "program": "dft", "energy_above_hull_meV_per_atom": 6, "magnetic_order": "antiferromagnetic"}, "notes_on_the_results": {"notes": ["Spin–orbit coupling, which is left out, takes much of r²SCAN's gap, so the real masses may be far from these, and even several times lighter.", "HSE06 puts a band edge in another valley, so the masses may differ from these.", "The gap of these bands, 0.33 eV, is well under HSE06's, 2.46, so their edges may be other states than the real ones, or have other shapes.", "The magnetic cell is twice as large as the crystal's primitive cell. That folds the bands, so the next band can be the same one, brought from another wavevector.", "The remaining notes are on the crystal's structure and ground state.", "In its magnetic order, a distortion strains the crystal by up to 1.2%, which is averaged out in the structure that is given.", "r²SCAN puts the filled 5f levels of neptunium and americium too high and the empty ones too low, so the real gap may be much wider than r²SCAN's, as it was by 1.5 to 2 eV in our tests of three dioxides."], "on_the_method": {"known_error": "We have no test on magnets or on bands as narrow as its electrons' and holes', whose masses depend strongly on the functional, and whose real carriers often hop as small polarons."}}, "run_times": {"this_property": ["r²SCAN single point with band energies, 6 runs (20 atoms, 108 k-points, spin-polarised): from 18 s (bands at 1 k-point) to 95 s (bands at 320 k-points) on 16 vCPUs, summing to 6.3 min.", "BoltzTraP2, band interpolation and Boltzmann transport (20 atoms, 12 bands, 195 irreducible k-points): 6 s on 4 vCPUs (AMD EPYC).", "Together these used 1.7 vCPU-hours."]}}